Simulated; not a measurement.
{"formula": "(C4H10N2)(C6H6O2)", "space_group": "P-1", "property": "spin–orbit splittings at the band edges", "method": {"name": "r²SCAN with spin–orbit coupling", "program": "dft", "known_error": "In our tests on 11 semiconductors with no atom heavier than tellurium, r²SCAN's split-off energies were typically 5% under the measured ones (in Carrier and Wei, arXiv:cond-mat/0403409), while its gaps are usually too narrow, and its spin splittings have had only one test against measurement (Sakano et al., arXiv:1205.3005)."}, "notes": ["The bands, and so the gap, were made self-consistent with spin–orbit coupling, with no atom moved.", "The crystal has an inversion, which with time reversal keeps every level twofold, so no band's spins are split.", "Coordinates of k are in the reciprocal axes of the conventional cell.", "The remaining notes are on the crystal's structure and ground state.", "In a crystal of molecules, the gap in r²SCAN+rVV10 was typically 35 to 45% narrower than by G₀W₀ in our tests."], "structure": {"cell": {"a": 5.445, "b": 6.756, "c": 7.116, "alpha": 100.19, "beta": 113.47, "gamma": 90.13}, "sites": [["C", "2i", -0.0051, 0.2114, 0.0713], ["C", "2i", 0.1407, 0.1325, 0.9332], ["C", "2i", 0.3501, 0.5237, 0.6204], ["C", "2i", 0.3847, 0.6831, 0.5295], ["C", "2i", 0.4648, 0.3436, 0.5915], ["H", "2i", 0.0977, 0.3529, 0.1758], ["H", "2i", 0.1615, 0.0503, 0.3055], ["H", "2i", 0.1333, 0.237, 0.8303], ["H", "2i", 0.2097, 0.7589, 0.0271], ["H", "2i", 0.1831, 0.8716, 0.6522], ["H", "2i", 0.2319, 0.5407, 0.7132], ["H", "2i", 0.352, 0.1193, 0.0316], ["H", "2i", 0.4331, 0.2179, 0.6573], ["O", "2i", 0.2832, 0.8635, 0.5557], ["N", "2i", 0.0245, 0.9332, 0.8026]], "relaxed_in": "r²SCAN+rVV10", "starting_structure": "a measured one from the Crystallography Open Database"}, "values": {"r²SCAN_gap_without_the_coupling_eV": 3.34, "r²SCAN_gap_with_the_coupling_eV": 3.34, "valence_top_at": "near k = (−0.5, 0.04, 0.42)", "conduction_bottom_at": "near k = (0.5, 0.17, −0.25)", "valence_spin_splitting_meV": 0, "valence_spin_splitting_coefficient_α_eV_Å": 0, "conduction_spin_splitting_meV": 0, "conduction_spin_splitting_coefficient_α_eV_Å": 0}, "ground_state": {"method": "r²SCAN+rVV10", "program": "dft", "energy_above_hull_meV_per_atom": 145, "magnetic_order": "none"}, "notes_on_the_results": {"notes": ["Without the coupling, neither edge is a threefold level that lies clear of the other bands, so no split-off energy is given."]}, "run_times": {"this_property": ["r²SCAN single point, 2 runs (30 atoms): 6 s (48 k-points) and 9 s (180 k-points) on 16 vCPUs (AMD EPYC).", "r²SCAN single point with band energies, 2 runs (30 atoms, 48 k-points): 8 s (bands at 37 k-points) and 9 s (bands at 155 k-points) on 16 vCPUs (AMD EPYC).", "r²SCAN+SOC single point with band energies (30 atoms, 48 k-points, with a search for the band edges over many further k-points): 16 s on 16 vCPUs (AMD EPYC).", "Together these used 13 vCPU-minutes."]}}